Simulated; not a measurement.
{"formula": "ZnHfF6", "space_group": "Fm-3m", "property": "electronic permittivity and Born charges", "method": {"name": "HSE06 perturbation theory, with the ions held, on the structure from r²SCAN", "program": "dft", "known_error": "In our tests of HSE06 on 19 crystals without moments, the electronic permittivity was typically 2% from the measured one, and at worst 35% too low."}, "notes": ["The indices and the reflectance, at normal incidence, hold well below the gap and above the vibrations, and the polarisability is by Clausius and Mossotti's relation.", "Tensors have x along a and y in the plane of a and b, and a Born tensor is that of the atom at its site's listed position, with a row for each direction of the field.", "The values leave out spin–orbit coupling.", "The remaining notes are on the crystal's structure and ground state.", "The gap of a halide in r²SCAN is typically 25 to 35% too narrow, by our tests."], "caution": "Some of these results are doubtful; see the notes after them.", "values": {"electronic_permittivity": 2.0, "refractive_index": 1.41, "principal_refractive_indices": [1.413, 1.413, 1.413], "birefringence": 0.0, "reflectance_below_the_gap": 0.029, "electronic_polarisability_Å3_per_formula_unit": 7.7, "electronic_permittivity_tensor": [[2.0, 0, 0], [0, 2.0, 0], [0, 0, 2.0]], "born_charges_e": [{"site": "Zn", "mean": 2.56}, {"site": "Hf", "mean": 4.59}, {"site": "F", "mean": -1.19, "tensor": [[-2.28, 0, 0], [0, -0.65, 0], [0, 0, -0.65]]}]}, "structure": {"cell": {"a": 8.029}, "sites": [["Zn", "4a", 0, 0, 0], ["Hf", "4b", 0.5, 0.5, 0.5], ["F", "24e", 0.251, 0, 0]], "relaxed_in": "r²SCAN", "starting_structure": "a calculated one from the Open Quantum Materials Database"}, "ground_state": {"method": "r²SCAN", "program": "dft", "energy_above_hull_meV_per_atom": 14, "magnetic_order": "none"}, "notes_on_the_results": {"notes": ["The structure's stability wasn't tested in HSE06. In r²SCAN a vibration at Γ is imaginary, at 33i cm⁻¹."]}, "run_times": {"this_property": ["HSE06 single point (8 atoms, 3×3×3 k-mesh): 11 s on 16 vCPUs (AMD EPYC).", "HSE06 DFPT permittivity and Born charges with their ground state (8 atoms, 3×3×3 k-mesh, further k-points of its own for the field's response): 15 s on 16 vCPUs (AMD EPYC).", "Together these used 6.9 vCPU-minutes."]}}